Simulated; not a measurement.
{"formula": "Ni2PtAl3", "space_group": "P4/mmm", "property": "Bader charges", "method": {"name": "r²SCAN, with Bader's analysis of the density", "program": "our DFT code", "known_error": "In our tests on over 100 crystals, our DFT code's and VASP's mean charges of an element differed by 0.01 e in the median, and by about 0.3 e at most, in perchlorates, where our DFT code's match a calculation with all the electrons."}, "notes": ["Sites are numbered by element in the order of the structure's list, and are given only where an element's atoms differ by 0.05 e or more.", "A Bader charge is not an oxidation state: in a salt it's usually smaller, and in an alloy it also counts how the atoms share the space.", "Our own script averages the atoms' charges, and gives any maximum of the density on a bond between two like atoms of a non-metal or metalloid to those atoms.", "Electrons between the atoms, as in an electride, count as an atom's unless the density has a maximum there.", "The values leave out spin–orbit coupling."], "caution": "The crystal's structure or ground state is in some doubt; see the notes after the results.", "structure": {"cell": {"a": 2.929, "c": 8.834}, "sites": [["Ni", "2g", 0, 0, 0.3405], ["Pt", "1a", 0, 0, 0], ["Al", "1d", 0.5, 0.5, 0.5], ["Al", "2h", 0.5, 0.5, 0.1851]], "relaxed_in": "r²SCAN", "starting_structure": "a calculated one from the Materials Project"}, "values": {"mean_charges_e": {"Ni": -1.81, "Pt": -2.16, "Al": 1.93}, "charges_of_unlike_sites_e": {"Al1": 1.81, "Al2": 1.98}, "mean_basin_volumes_Å3": {"Ni": 17.8, "Pt": 23.1, "Al": 5.7}}, "ground_state": {"method": "r²SCAN", "program": "our DFT code", "energy_above_hull_meV_per_atom": 48, "magnetic_order": "none"}, "notes_on_the_results": {"notes": ["The remaining notes are on the crystal's structure and ground state.", "Another structure of this formula, one from Alexandria in space group P-3m1, lies 15 meV per atom below the crystal."]}, "run_times": {"this_property": ["Our DFT code, r²SCAN single point with Bader charges (6 atoms, 1,152 k-points): 38 s on 4 vCPUs (Intel Xeon)."]}}